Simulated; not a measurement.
{"formula": "LiClO4·H2O", "space_group": "C2/c", "property": "relaxed structure and formation energy", "method": {"name": "r²SCAN", "program": "dft", "known_error": "On oxides and halides in our tests, it missed measured formation enthalpies by 0.07 eV per atom and volumes by 1% on average. Its competing phases and elements may have used any of our builds. Put on one zero, their energies agreed within 0.13 meV per atom in nine of ten, but about one magnetic run in fifty ended in another state."}, "notes": ["The hull is built from a list of measured and predicted phases of these elements, in the same method. Most of those were relaxed by a learned potential and then loosely by DFT, which in a few left the potential's cell as it was.", "The formation energy leaves out zero-point energy, which matters with so much hydrogen.", "A label such as Li1 counts that element's sites, in the structure's order.", "The formation energy is relative to bcc Li, H₂ molecules, Cl₂ molecules and O₂ molecules.", "Our list of phases has no other structure of this formula, so none was compared.", "The gap in r²SCAN is typically 20 to 30% too narrow, by our tests."], "structure": {"cell": {"a": 14.254, "b": 5.308, "c": 10.291, "beta": 111.58}, "sites": [["Li", "4c", 0.25, 0.25, 0], ["Li", "4e", 0, 0.5709, 0.25], ["H", "8f", 0.0986, 0.4515, 0.0168], ["H", "8f", 0.1409, 0.3573, 0.439], ["Cl", "8f", 0.1297, 0.0497, 0.2086], ["O", "8f", 0.0669, 0.1689, 0.6566], ["O", "8f", 0.0697, 0.2767, 0.163], ["O", "8f", 0.1214, 0.4675, 0.9391], ["O", "8f", 0.1707, 0.0454, 0.3604], ["O", "8f", 0.2106, 0.0504, 0.1563]], "relaxed_in": "r²SCAN", "before_relaxation": {"source": "a calculated one from the Materials Project", "space_group": "C2/c", "cell": {"a": 14.659, "b": 5.357, "c": 10.515, "beta": 111.42}, "sites": [["Li", "4c", 0.25, 0.25, 0], ["Li", "4e", 0, 0.5656, 0.25], ["H", "8f", 0.0989, 0.4564, 0.0142], ["H", "8f", 0.1416, 0.3515, 0.4368], ["Cl", "8f", 0.1284, 0.0404, 0.2062], ["O", "8f", 0.0663, 0.1786, 0.6587], ["O", "8f", 0.0694, 0.2671, 0.1623], ["O", "8f", 0.121, 0.4737, 0.9372], ["O", "8f", 0.172, 0.0373, 0.3559], ["O", "8f", 0.205, 0.0396, 0.1493]]}}, "values": {"formation_energy_eV_per_atom": -0.798, "energy_above_hull_meV_per_atom": 34, "cohesive_energy_eV_per_atom": 3.21, "band_gap_eV": 6.7, "gap_is_direct": false, "least_direct_gap_eV": 6.73, "density_g_per_cm3": 2.28, "volume_Å3_per_atom": 10.06, "magnetic_order": "none", "dimensions_of_bonding": 3, "is_polar": false, "nearest_neighbours_Å": {"H–O": 0.97, "Cl–O": 1.44, "Li–O": 2.06}, "neighbours": {"Li1 and Li2": "6 O at 2.06 to 2.21 Å [LiO₆ octahedron, angles 84 to 98°]", "H1 and H2": "1 O at 0.97 Å, facing 1 O at 1.94 to 1.96 Å (O–H···O 156 to 157°)", "Cl": "4 O (2 at 1.44 and 2 at 1.45 Å)", "O1, O2, O4 and O5": "1 Cl at 1.44 to 1.45 Å and 1 Li at 2.10 to 2.21 Å", "O3": "2 H at 0.97 Å (106° apart) and 2 Li at 2.06 and 2.08 Å (Li–O–Li 125°)"}, "shortest_distances_of_other_pairs_Å": {"Li–Li": 3.67}, "lowest_mixture_of_other_formulas": [{"formula": "LiCl·H2O", "space_group": "Cmcm", "share_of_atoms": 0.556, "formation_energy_eV_per_atom": -1.475, "structure_is_from": "the Materials Project"}, {"formula": "O2", "space_group": "C2/m", "share_of_atoms": 0.444, "formation_energy_eV_per_atom": -0.028, "structure_is_from": "the Materials Project"}], "energy_above_that_mixture_meV_per_atom": 34}, "measured": ["Measured on LiClO4(H2O)1 (phase not stated): formation enthalpy -166.6 kcal/mol (298 K).", "Measured on LiClO4(H2O)1 (phase not stated): formation enthalpy -0.8027 eV/atom (298 K).", "Measured on LiClO4(H2O) (phase not stated): formation enthalpy -697.1 kJ/mol (298 K)."], "notes_on_the_results": {"notes": ["DFT reaches this structure both by itself and after a learned potential has taken the relaxation's first steps. No distortion of lower symmetry was looked for, except any that an order of spins or orbitals brings, so the crystal may be unstable against one.", "Through its 6 O, each Li shares corners with 2 Li (Li–O–Li 125°) and 4 Cl. Through its 4 O, Cl shares corners with 4 Li.", "The relaxed crystal is itself among the listed phases, one from the Materials Project, and the Materials Project or the COD lists a sample in its space group.", "No moments survive from a start with parallel spins.", "The band gap is indirect, from a point near k = (0.67, 0, −0.33) to Γ. The least direct gap lies at Γ. Here k is in the reciprocal axes of the conventional cell."]}, "run_times": {"relaxation_and_ground_state": ["The learned potential PET-MAD, first guess at the structure, which DFT may not use (36 atoms): 24 s on 4 vCPUs (AMD EPYC).", "r²SCAN single point, 3 runs (36 atoms): from 9 s (30 k-points, spin-polarised) to 13 s (120 k-points) on 16 vCPUs (AMD EPYC), summing to 33 s.", "r²SCAN relaxation, 2 runs (36 atoms, 6 steps): 12 s (30 k-points) and 12 s (20 k-points) on 16 vCPUs (AMD EPYC).", "r²SCAN single point with band energies, 2 runs (36 atoms, 30 k-points): 6 s (bands at 15 k-points) and 12 s (bands at 66 k-points) on 16 vCPUs (AMD EPYC).", "Together these used 22 vCPU-minutes."]}}